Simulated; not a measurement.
{"material": "amorphous SiO₂/largely crystalline HfO₂ with an oxide layer of 50% Sn and 50% Zr", "family": "dipole layers between amorphous silica and largely crystalline hafnia", "design": {"dopant": "Zr", "codopant": "Sn", "share": 50}, "added_cations_1e14_per_cm2": {"Sn": 3.63, "Zr": 3.63}, "method": "Learned potentials made this structure. NEP89 quenched the two films, and PET-MAD relaxed them, and then, with every mass set to 25 u, melted the middle of the stack at 5000 K, held it at 3200 K for 4.5 ps, cooled it to 1400 K in 9 ps and then to 100 K, and relaxed it. r²SCAN at 500 eV (PAW, Γ point, dipole correction) then relaxed it for up to 12 steps, towards 0.12 eV/Å. Atoms tagged 0 stayed where the potentials put them, and those tagged 2 moved as one body. The undoped stacks' and crystalline oxides' values were calculated beforehand in the DFT code, with the same PAW files. A threshold shift is the vacuum step of a blank, which is the same stack with a layer of HfO₂, less this stack's.", "check_against_measurements": "This method missed its check: for six elements, differences between mean shifts were 0.32 V off, where 0.25 was allowed and predicting no change gives 0.44. That supports a large change's direction, and not its size. The other quantities are unchecked. No measured shift was compared for Sn. No measured shift was compared for Zr.", "limits": "There is no silicon channel, gate metal or fixed charge, and the layer was put at the interface by hand. The potentials have no explicit long-range electrostatics. PET-MAD's energies favour large dipoles more than r²SCAN's do, so it probably exaggerates differences between layers. The slab's free faces can set its gap. The melt's height is fixed by an assumed volume for each oxide, which the added thickness mostly repeats.", "note": "This is one small glass. Its step scatters from glass to glass by 0.6 to 1.2 V, depending on the layer, so only the mean of many is a prediction. A state's shares are as the DFT code divides it among the atoms, and another division would give other shares.", "zero_of_the_shifts": "The blank only adds HfO₂ to HfO₂, which should shift nothing, yet its vacuum step lies 0.26 ± 0.05 V from that of the stack with no layer, for an unknown cause. So the zero of these shifts is unsure by about that much, and those from the blank were mostly more negative than the measured ones. This layer's mean shift is negative from the blank and positive from the stack with no layer, so the calculation doesn't show which way it moves a threshold.", "threshold_shift_of_all_cells_V": {"mean": -0.092, "standard_error": 0.066, "cells": 121, "mean_from_the_stack_with_no_layer": 0.193}, "r2SCAN": {"vacuum_step_hafnia_less_silica_eV": -0.849, "slab_gap_eV": 2.945, "highest_filled_state_shares": {"O": 0.95, "Si": 0.0, "Hf": 0.04, "Sn": 0.0, "Zr": 0.0}, "lowest_empty_state_shares": {"O": 0.57, "Si": 0.03, "Hf": 0.02, "Sn": 0.34, "Zr": 0.04}, "threshold_shift_V": -1.537, "largest_force_left_eV_per_angstrom": 0.042, "dopants": {"Sn": {"effective_coordination_number": 4.74, "oxygen_bond_angstrom": 2.018, "share_of_its_oxygens_on_Si": 0.32, "share_of_its_oxygens_on_Hf": 0.63}, "Zr": {"effective_coordination_number": 5.11, "oxygen_bond_angstrom": 2.075, "share_of_its_oxygens_on_Si": 0.33, "share_of_its_oxygens_on_Hf": 0.62}}, "Si_O_Si_bridges": 41, "oxygens_on_one_Si": 13, "O_O_bonds": 0}, "structure_from_the_learned_potentials": {"cell_angstrom": [10.5, 10.5, 29.0], "elements": "O Si Si Si O O O Si O O O Si Si O Si O Si Si Si O Si O O Si O O O Si Si O O O O O Si O O Si O O Si O O O O Si O O Si O O O O Si O Si O O O Si Si O O Si O O O O O O O O Hf O O Hf O O O O Hf O O Hf Hf O Hf O O O Hf O Hf O O O O O Hf O Hf O O O Hf O O Hf O O Hf Hf O O Hf O O O O Hf Hf O O O O Hf O Hf O O Hf O O O Hf O O O Hf O Hf O O Hf Sn Zr O Sn O O O O O O O Zr O O O Zr Sn O O Sn O Zr O O", "tags": "111000111110010001101110010110011100010110000011001010110000011100100001212122111212211222111112212121112212111121222211221111222212112222221121111111111111111111111111", "positions_angstrom": [[6.293, 2.038, 10.09], [4.882, 2.462, 10.763], [6.668, 6.998, 9.031], [1.159, 3.825, 5.857], [6.919, 7.622, 5.873], [6.469, 1.469, 6.094], [0.032, 4.041, 9.731], [9.959, 2.832, 10.667], [9.148, 8.733, 12.29], [7.91, 0.142, 11.069], [3.559, 9.016, 10.951], [8.874, 3.632, 6.182], [10.361, 4.846, 8.358], [0.091, 0.45, 15.366], [3.841, 4.795, 5.661], [1.033, 4.197, 7.444], [7.846, 0.888, 6.772], [7.033, 0.625, 9.817], [4.246, 10.236, 9.943], [4.77, 3.497, 5.262], [7.874, 4.971, 11.188], [10.026, 1.355, 9.891], [1.405, 7.131, 18.391], [8.081, 8.376, 6.756], [1.217, 0.791, 8.094], [8.45, 3.44, 10.94], [1.856, 8.238, 7.274], [9.251, 1.179, 14.869], [0.414, 0.071, 9.318], [8.982, 2.022, 6.476], [10.392, 9.069, 8.726], [6.531, 4.9, 12.094], [5.673, 7.539, 10.199], [6.536, 6.811, 14.89], [2.26, 1.358, 6.991], [3.602, 4.779, 7.26], [3.718, 9.927, 8.484], [8.099, 9.947, 12.542], [2.317, 4.683, 5.068], [2.193, 10.15, 13.15], [5.673, 4.059, 13.229], [7.567, 8.204, 8.316], [1.594, 2.268, 5.842], [10.159, 4.002, 5.231], [4.715, 6.122, 5.339], [6.066, 3.047, 6.145], [5.093, 2.795, 12.314], [5.817, 10.045, 9.812], [0.318, 7.854, 7.75], [0.245, 6.421, 8.524], [1.274, 10.069, 10.624], [8.157, 9.908, 6.215], [2.09, 2.137, 14.67], [4.162, 3.597, 8.202], [0.348, 2.698, 12.002], [4.414, 7.473, 11.147], [7.372, 3.883, 5.621], [3.384, 2.216, 7.803], [7.768, 0.681, 8.357], [3.17, 9.232, 7.108], [5.41, 7.195, 6.349], [4.226, 3.651, 9.828], [7.513, 5.804, 9.772], [1.99, 9.285, 11.83], [5.585, 6.609, 7.864], [2.811, 0.039, 6.215], [3.886, 1.142, 10.629], [9.612, 7.793, 6.629], [8.996, 4.578, 7.505], [4.389, 8.449, 6.417], [5.712, 3.369, 7.717], [3.356, 6.278, 11.108], [4.202, 0.094, 23.503], [9.507, 3.056, 17.626], [5.674, 0.095, 22.118], [3.16, 0.061, 19.659], [2.909, 8.851, 23.875], [8.194, 7.093, 21.924], [6.848, 10.426, 18.347], [6.594, 3.661, 14.51], [0.332, 1.742, 18.619], [8.197, 3.594, 21.925], [7.902, 1.275, 15.826], [4.202, 3.594, 23.506], [6.786, 5.347, 22.409], [4.265, 8.807, 20.062], [0.345, 8.948, 18.385], [5.669, 7.095, 22.116], [0.103, 1.844, 23.926], [0.102, 8.845, 23.928], [7.647, 3.329, 16.202], [9.379, 7.417, 14.796], [8.407, 3.693, 19.798], [6.916, 2.046, 20.189], [2.007, 5.418, 20.333], [2.948, 0.095, 21.917], [5.35, 8.843, 23.931], [9.408, 7.633, 17.702], [9.454, 3.594, 23.506], [6.948, 7.075, 18.184], [1.535, 5.348, 22.404], [1.657, 1.797, 20.278], [3.436, 7.267, 14.812], [1.257, 5.585, 16.2], [1.539, 1.846, 22.402], [0.418, 7.097, 22.113], [4.722, 7.596, 12.701], [6.789, 1.844, 22.411], [4.364, 4.413, 19.098], [1.208, 5.278, 13.365], [7.987, 7.11, 16.235], [5.68, 8.649, 18.592], [5.674, 3.595, 22.119], [9.623, 5.303, 19.282], [1.538, 8.847, 22.401], [0.423, 0.096, 22.112], [0.1, 5.346, 23.928], [5.347, 5.346, 23.932], [6.984, 8.754, 20.243], [2.725, 3.612, 19.813], [9.452, 7.095, 23.505], [8.2, 0.088, 21.925], [4.403, 10.262, 17.942], [5.721, 2.328, 16.905], [9.444, 1.867, 20.059], [8.286, 0.042, 19.739], [2.946, 3.597, 21.922], [9.456, 0.092, 23.505], [8.16, 5.347, 23.879], [8.163, 1.847, 23.88], [5.761, 0.346, 16.55], [2.906, 5.35, 23.875], [9.508, 8.828, 19.967], [7.274, 5.336, 20.373], [6.787, 8.845, 22.409], [2.942, 7.104, 21.919], [0.421, 3.597, 22.113], [2.91, 1.847, 23.874], [4.199, 7.096, 23.504], [5.35, 1.844, 23.931], [2.88, 7.22, 19.771], [9.623, 0.126, 18.179], [8.16, 8.844, 23.882], [2.457, 7.165, 16.574], [5.58, 2.876, 18.854], [8.348, 7.053, 19.656], [8.657, 5.179, 16.366], [10.463, 4.901, 17.491], [1.68, 0.205, 18.254], [4.316, 4.792, 13.694], [1.721, 8.901, 20.163], [9.015, 5.786, 11.99], [4.312, 10.242, 15.21], [7.191, 3.859, 18.18], [1.477, 7.826, 12.328], [2.12, 0.137, 15.07], [4.069, 1.871, 19.665], [9.59, 2.834, 14.75], [6.424, 8.903, 16.33], [10.016, 7.133, 13.019], [0.825, 3.343, 13.794], [1.599, 8.919, 16.32], [6.746, 9.459, 13.299], [3.041, 6.168, 13.147], [8.813, 0.603, 13.431], [5.478, 8.375, 14.463], [1.397, 3.54, 18.286], [3.967, 7.326, 17.973]]}, "structure_after_r2SCAN": {"cell_angstrom": [10.5, 10.5, 29.0], "elements": "O Si Si Si O O O Si O O O Si Si O Si O Si Si Si O Si O O Si O O O Si Si O O O O O Si O O Si O O Si O O O O Si O O Si O O O O Si O Si O O O Si Si O O Si O O O O O O O O Hf O O Hf O O O O Hf O O Hf Hf O Hf O O O Hf O Hf O O O O O Hf O Hf O O O Hf O O Hf O O Hf Hf O O Hf O O O O Hf Hf O O O O Hf O Hf O O Hf O O O Hf O O O Hf O Hf O O Hf Sn Zr O Sn O O O O O O O Zr O O O Zr Sn O O Sn O Zr O O", "tags": "111000111110010001101110010110011100010110000011001010110000011100100001212122111212211222111112212121112212111121222211221111222212112222221121111111111111111111111111", "positions_angstrom": [[6.252, 2.1, 10.045], [4.846, 2.502, 10.738], [6.689, 6.994, 9.002], [1.159, 3.825, 5.857], [6.919, 7.622, 5.873], [6.469, 1.469, 6.094], [0.028, 4.064, 9.73], [9.958, 2.832, 10.632], [9.201, 8.789, 12.009], [7.937, 0.28, 11.004], [3.59, 9.081, 10.946], [8.874, 3.632, 6.182], [10.361, 4.846, 8.358], [0.171, 0.74, 15.244], [3.841, 4.795, 5.661], [1.033, 4.197, 7.444], [7.846, 0.888, 6.772], [7.009, 0.696, 9.79], [4.245, 10.284, 9.927], [4.77, 3.497, 5.262], [7.861, 4.982, 11.119], [10.022, 1.373, 9.845], [1.441, 7.456, 18.135], [8.081, 8.376, 6.756], [1.217, 0.791, 8.094], [8.455, 3.447, 10.927], [1.856, 8.238, 7.274], [9.309, 1.357, 14.675], [0.403, 0.08, 9.302], [8.982, 2.022, 6.476], [10.392, 9.069, 8.726], [6.427, 4.944, 11.868], [5.719, 7.597, 10.138], [6.447, 6.975, 14.839], [2.26, 1.358, 6.991], [3.602, 4.779, 7.26], [3.718, 9.927, 8.484], [8.18, 9.992, 12.402], [2.317, 4.683, 5.068], [2.247, 10.292, 13.092], [5.619, 4.172, 13.076], [7.567, 8.204, 8.316], [1.594, 2.268, 5.842], [10.159, 4.002, 5.231], [4.715, 6.122, 5.339], [6.066, 3.047, 6.145], [5.054, 2.823, 12.289], [5.815, 10.1, 9.815], [0.318, 7.854, 7.75], [0.245, 6.421, 8.524], [1.301, 10.115, 10.584], [8.157, 9.908, 6.215], [2.177, 2.397, 14.561], [4.162, 3.597, 8.202], [0.42, 2.684, 11.912], [4.454, 7.527, 11.063], [7.372, 3.883, 5.621], [3.384, 2.216, 7.803], [7.768, 0.681, 8.357], [3.17, 9.232, 7.108], [5.41, 7.195, 6.349], [4.187, 3.693, 9.819], [7.564, 5.806, 9.692], [2.03, 9.388, 11.808], [5.585, 6.609, 7.864], [2.811, 0.039, 6.215], [3.856, 1.184, 10.597], [9.612, 7.793, 6.629], [8.996, 4.578, 7.505], [4.389, 8.449, 6.417], [5.712, 3.369, 7.717], [3.351, 6.38, 10.989], [4.274, 0.505, 23.184], [9.638, 3.362, 17.173], [5.746, 0.506, 21.8], [3.227, 0.455, 19.322], [2.981, 9.263, 23.557], [8.266, 7.505, 21.605], [6.939, 10.794, 18.04], [6.64, 3.875, 14.284], [0.423, 2.113, 18.26], [8.27, 4.005, 21.606], [7.942, 1.505, 15.584], [4.274, 4.006, 23.187], [6.858, 5.759, 22.091], [4.326, 9.204, 19.784], [0.406, 9.307, 18.068], [5.741, 7.507, 21.797], [0.175, 2.255, 23.608], [0.174, 9.257, 23.61], [7.755, 3.608, 15.925], [9.364, 7.735, 14.554], [8.464, 4.081, 19.532], [6.983, 2.421, 19.89], [2.116, 5.806, 20.026], [3.021, 0.507, 21.599], [5.422, 9.255, 23.612], [9.466, 7.971, 17.433], [9.526, 4.005, 23.188], [7.0, 7.444, 17.934], [1.608, 5.76, 22.085], [1.74, 2.168, 19.928], [3.438, 7.497, 14.594], [1.302, 5.893, 15.888], [1.611, 2.258, 22.084], [0.49, 7.509, 21.794], [4.835, 7.601, 12.589], [6.861, 2.256, 22.092], [4.426, 4.744, 18.686], [1.2, 5.401, 13.155], [7.989, 7.438, 16.012], [5.742, 9.029, 18.337], [5.746, 4.007, 21.8], [9.674, 5.653, 18.96], [1.61, 9.258, 22.083], [0.495, 0.508, 21.794], [0.173, 5.757, 23.61], [5.419, 5.757, 23.613], [7.059, 9.154, 19.944], [2.808, 3.997, 19.492], [9.524, 7.507, 23.187], [8.272, 0.5, 21.607], [4.505, 10.63, 17.658], [5.804, 2.646, 16.595], [9.527, 2.28, 19.696], [8.368, 0.435, 19.435], [3.019, 4.008, 21.603], [9.529, 0.504, 23.186], [8.232, 5.759, 23.561], [8.235, 2.258, 23.562], [5.896, 0.667, 16.235], [2.979, 5.762, 23.556], [9.581, 9.211, 19.668], [7.334, 5.732, 20.057], [6.86, 9.256, 22.09], [3.014, 7.516, 21.601], [0.494, 4.009, 21.795], [2.982, 2.259, 23.556], [4.271, 7.508, 23.185], [5.423, 2.256, 23.613], [2.937, 7.621, 19.486], [9.712, 0.485, 17.895], [8.232, 9.256, 23.563], [2.509, 7.428, 16.358], [5.654, 3.208, 18.521], [8.425, 7.444, 19.371], [8.712, 5.499, 16.06], [10.496, 5.245, 17.175], [1.804, 0.621, 17.823], [4.254, 4.888, 13.549], [1.783, 9.33, 19.809], [8.951, 5.807, 11.975], [4.386, 10.46, 14.99], [7.297, 4.158, 17.879], [1.526, 7.925, 12.295], [2.223, 0.399, 14.999], [4.152, 2.249, 19.378], [9.568, 3.016, 14.438], [6.554, 9.219, 16.048], [10.023, 7.22, 12.853], [0.867, 3.488, 13.634], [1.647, 9.172, 16.101], [6.816, 9.517, 13.128], [3.025, 6.304, 13.016], [8.935, 0.598, 13.313], [5.468, 8.558, 14.308], [1.45, 3.948, 17.994], [4.034, 7.68, 17.71]]}, "run_times": ["melt and quench of 2 cells with the learned potential PET-MAD, 64 runs (168 atoms): 2,034 to 7,077 s each on 4 vCPUs (AMD EPYC, Intel Xeon).", "r²SCAN relaxation, 127 runs (168 atoms): 129 to 1,223 s each on 16 vCPUs (AMD EPYC, Intel Xeon).", "HSE06 single point, 4 runs (168 atoms): 592 to 696 s each on 16 vCPUs (AMD EPYC, Intel Xeon)."]}